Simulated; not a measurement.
{"formula": "Sr3ZrTi2O9", "space_group": "P-3m1", "property": "relaxed structure and formation energy", "method": {"name": "r²SCAN", "program": "dft", "known_error": "On oxides and halides in our tests, it missed measured formation enthalpies by 0.07 eV per atom and volumes by 1% on average. Its competing phases and elements may have used any of our builds. Put on one zero, their energies agreed within 0.13 meV per atom in nine of ten, but about one magnetic run in fifty ended in another state."}, "notes": ["A learned potential took the relaxation's first steps, and DFT finished it. No distortion of lower symmetry was looked for, except any that an order of spins or orbitals brings, so the crystal may be unstable against one.", "The hull is built from a list of measured and predicted phases of these elements, in the same method. Most of those were relaxed by a learned potential and then loosely by DFT, which in a few left the potential's cell as it was.", "In our tests the cohesive energies of 22 transition metals missed by 0.4 eV per atom on average, and a compound carries its elements' errors in proportion.", "A label such as Sr1 counts that element's sites, in the structure's order.", "The gap in r²SCAN is typically 20 to 30% too narrow, by our tests."], "structure": {"cell": {"a": 5.631, "c": 6.918}, "sites": [["Sr", "1a", 0, 0, 0], ["Sr", "2d", "1/3", "2/3", 0.3235], ["Zr", "1b", 0, 0, 0.5], ["Ti", "2d", "1/3", "2/3", 0.8383], ["O", "3e", 0.5, 0, 0], ["O", "6i", 0.1715, 0.8285, 0.6751]], "relaxed_in": "r²SCAN", "before_relaxation": {"source": "a calculated one from the Alexandria database", "space_group": "P-3m1", "cell": {"a": 5.688, "c": 6.994}, "sites": [["Sr", "1a", 0, 0, 0], ["Sr", "2d", "1/3", "2/3", 0.3217], ["Zr", "1b", 0, 0, 0.5], ["Ti", "2d", "1/3", "2/3", 0.8383], ["O", "3e", 0.5, 0, 0], ["O", "6i", 0.1717, 0.8283, 0.6756]]}}, "values": {"formation_energy_eV_per_atom": -3.478, "energy_above_hull_meV_per_atom": 21, "cohesive_energy_eV_per_atom": 6.55, "band_gap_eV": 2.65, "gap_is_direct": false, "least_direct_gap_eV": 2.84, "density_g_per_cm3": 5.19, "volume_Å3_per_atom": 12.66, "magnetic_order": "none", "dimensions_of_bonding": 3, "is_polar": false, "nearest_neighbours_Å": {"Ti–O": 1.94, "Zr–O": 2.07, "Sr–O": 2.77}, "neighbours": {"Sr1": "12 O (6 at 2.80 and 6 at 2.82 Å) [SrO₁₂ cuboctahedron]", "Sr2": "12 O (3 at 2.77, 6 at 2.82 and 3 at 2.90 Å) [SrO₁₂ cuboctahedron]", "Zr": "6 O at 2.07 Å [ZrO₆ octahedron]", "Ti": "6 O (3 at 1.94 and 3 at 1.97 Å) [TiO₆ octahedron]", "O1": "2 Ti at 1.97 Å (180° apart) and 4 Sr (2 at 2.77 and 2 at 2.82 Å)", "O2": "1 Ti at 1.94 Å, 1 Zr at 2.07 Å (Ti–O–Zr 180°) and 4 Sr (1 at 2.80, 2 at 2.82 and 1 at 2.90 Å)"}, "shortest_distances_of_other_pairs_Å": {"Sr–Ti": 3.36, "Sr–Zr": 3.46, "Ti–Ti": 3.95, "Sr–Sr": 3.95}, "lowest_mixture_of_other_formulas": [{"formula": "SrTiO3", "space_group": "I4/mcm", "share_of_atoms": 0.667, "formation_energy_eV_per_atom": -3.454, "structure_is_from": "the Materials Project"}, {"formula": "SrZrO3", "space_group": "Pnma", "share_of_atoms": 0.333, "formation_energy_eV_per_atom": -3.592, "structure_is_from": "the Materials Project"}], "energy_above_that_mixture_meV_per_atom": 21}, "notes_on_the_results": {"notes": ["Through its 12 O, Sr1 shares faces with 6 Sr, 2 Zr and 6 Ti, and corners with 12 Sr. Through its 12 O, Sr2 shares faces with 6 Sr, 3 Zr and 5 Ti, and corners with 12 Sr. Through its 6 O, Zr shares faces with 8 Sr, and corners with 6 Ti. Through its 6 O, Ti shares faces with 8 Sr, and corners with 3 Zr and 3 Ti (Ti–O–Ti 180°).", "The formation energy is relative to fcc Sr (ferromagnetic in r²SCAN, unlike the real metal; the moments lower that metal by about 8 meV per Sr atom), ω-Zr (lower in r²SCAN than its usual form), ω-Ti (lower in r²SCAN than its usual form) and O₂ molecules.", "Another structure of this formula, one from the Materials Project in space group C2/m, lies 5 meV per atom below the crystal, which counts as a tie, and has nearly the same volume.", "No moments survive from a start with parallel spins.", "The band gap is indirect, from A to Γ. The least direct gap lies at a point near k = (0.02, 0.11, 0.18). Here k is in the reciprocal axes of the conventional cell."]}, "run_times": {"relaxation_and_ground_state": ["The learned potential PET-MAD, first guess at the structure, which DFT may not use (15 atoms): 16 s on 4 vCPUs (AMD EPYC).", "r²SCAN single point, 2 runs (15 atoms): 11 s (4×4×4 k-mesh, spin-polarised) and 14 s (288 k-points) on 4 vCPUs (AMD EPYC).", "r²SCAN relaxation (15 atoms, 4×4×4 k-mesh, 4 steps): 18 s on 4 vCPUs (AMD EPYC).", "r²SCAN single point with band energies, 4 runs (15 atoms, 4×4×4 k-mesh): from 6 s (bands at 6 k-points) to 12 s (bands at 38 k-points) on 4 vCPUs (AMD EPYC), summing to 34 s.", "Together these used 6.2 vCPU-minutes."]}}